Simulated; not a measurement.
{"formula": "MnO", "space_group": "Fm-3m", "property": "sound speeds, the Debye temperature, and rough estimates of the thermal conductivity", "method": {"name": "Christoffel's equation for sound, starting from the crystal as relaxed in PBE+U (U = 3.9 eV on Mn)", "program": "dft", "run_in": "PBE+U", "by_quantity": ["Debye temperature, longitudinal speed of sound, transverse speed of sound: PBE+U, from the elastic constants"], "in_general": "The elastic constants, from strained cells in the ground state's own method, give the speeds and the Debye temperature. Cahill's model gives the conductivity of a glass, and Slack's formula a rough one for the crystal, with no scattering calculated and the anharmonicity guessed from Poisson's ratio. In our test on 51 measured crystals, with r²SCAN's elastic constants, Slack's was typically off by a factor of 2.6, either way. The ground state's own program gives the stresses. Our own scripts fit the elastic constants to them, and apply the published formulas."}, "structure": {"cell": {"a": 4.51}, "sites": [["Mn", "4a", 0, 0, 0], ["O", "4b", 0.5, 0.5, 0.5]], "relaxed_in": "PBE+U (U = 3.9 eV on Mn)", "starting_structure": "a measured one from the Crystallography Open Database"}, "values": {"longitudinal_sound_speed_of_a_polycrystal_in_km/s": 6.55, "shear_sound_speed_of_a_polycrystal_in_km/s": 3.43, "Debye_mean_of_the_sound_speeds_in_km/s": 3.82, "highest_sound_speed_in_any_direction_in_km/s": 6.79, "lowest_sound_speed_in_any_direction_in_km/s": 2.99, "acoustic_impedance_of_a_polycrystal_in_MRayl": 33.7, "Debye_temperature_from_the_elastic_constants_in_K": 505, "least_lattice_thermal_conductivity_at_300_K_by_Cahill's_model_in_W/(m_K)": 1.21, "lattice_thermal_conductivity_at_300_K_by_Slack's_formula_in_W/(m_K)": 19.6}, "notes_on_the_results": {"notes": ["Sound, from the elastic constants by the DFT code's PBE+U: in a polycrystal 6.55 km/s lengthwise and 3.43 in shear, from a bulk modulus of 140 GPa, a shear modulus of 60.4 GPa and a density of 5.14 g/cm³. Its acoustic impedance is 33.7 MRayl.", "The three waves' speeds in km/s are 6.26, 3.76 and 3.76 along a. Over all directions they range from 2.99 to 6.79.", "Debye temperature: 505 K, from a mean speed of 3.82 km/s, which is over the single crystal's directions and weights the slowest waves most.", "Cahill's model gives 1.21 W/(m K) at 300 K for the conductivity that its lattice would have as a glass, which is roughly the least that it could have.", "Slack's formula gives 20 W/(m K) at 300 K, for 2 atoms in the primitive cell and a Grüneisen parameter of 1.84, which is only guessed from Poisson's ratio, 0.31. No scattering of phonons was calculated."]}, "run_times": {"this_calculation": ["PBE+U relaxation in a fixed cell for the elastic constants, 5 runs (4 atoms, 500 k-points, spin-polarised, 1 step): 3 to 6 s each on 4 vCPUs (Intel Xeon), summing to 24 s."]}}